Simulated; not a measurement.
{"step": "Ru(acac)3* → Ru(acac)2* + acac*", "covered_by": "CH3*, 7 in the cell, or 4.1 a nm²", "abbreviations": {"acac": "acetylacetonate, C5H7O2"}, "face": "Ru(10-15)", "about": "Part of a network of reactions for the thermal atomic layer deposition of Ru on itself. The slab was cut from the crystal at rev-vdW-DF2's lattice (a = 2.711, c = 4.276 Å), and is 7.2 Å thick, with its lowest 50% of atoms held. It has narrow (0001) terraces, between steps of both close-packed sorts. In rev-vdW-DF2's tests of this slab with Cl, CO and an adatom, a finer k-mesh than the energies' moved an energy of adsorption by up to 0.01 eV (0.6%), a wider cell (where the site was the same) by 0.01 eV (0.6%), and more held layers by 0.13 eV (7.0%), where the percentages are of those energies' mean size.", "method": "Plane-wave PAW DFT in our DFT code. rev-vdW-DF2 made the structures and vibrations, from starts that learned potentials proposed, and r²SCAN+rVV10, optB88-vdW and RPBE are single points on those structures. optB88-vdW is close kin to rev-vdW-DF2, so their agreement shows little. RPBE has no dispersion, so it binds large fragments too weakly, to the slab and to each other. A star marks what is adsorbed. Energies are electronic, with no zero-point energy unless they say so. PET-MAD ran with D3 dispersion. The slab is Ru100, with its lowest 50 atoms held, in a cell of 1.69 nm² by 27.5 Å, with a dipole correction. Its k-mesh is 2×2 shifted for structures and 2×2 shifted for energies, which are extrapolated from a Gaussian smearing of 0.2 eV. Each energy had a search for lower electronic states. rev-vdW-DF2's also tested for a magnet, and the other methods have spin only where it found one. In a bond or a structure the slab's atoms are marked (s) and the layer's (l), and z is from the slab's highest atom under the layer alone. Atoms count as bonded within 1.22 times the sum of their covalent radii plus 0.1 Å, and hollows of different stacking aren't told apart. Wavenumbers are with the slab held still, so by the reduced mass the stretch of a bond to one of its atoms is too low, by up to about half where that atom is much the lighter. The layer is held still too, so the stretch of a heavy atom's bond to one of its light atoms can be several times too low. The layer's copies are spectators, and whatever the equation names is added to them. Every structure has that same count, which stay whole on the slab but are arranged anew, and its energy is taken against the layer alone, as its own search arranged it, which needn't be the lowest way. What is added can squeeze the spectators into the rest of a small cell, which can cost more than on a wide face at this coverage. Only a metal atom that is added, bare or in a complex, may bond to spectators, and not if one of its ligands is their like. Any other bond to one counts as another species, and so as another step. Whether such a layer would form, or last at a process's temperature, isn't tested here. Each reactant and product is at its lowest found, in a cell of its own with the whole layer. But Ru(acac)3* was sought by landing the free molecule, so a lower form may lie behind a barrier. A path may pass through such a form, and the values still count from the given one.", "the_layer_alone_in_rev-vdW-DF2": {"copies_by_their_bonds": {"C to 2 Ru; H to 1 Ru": 2, "C to 2 Ru": 2, "C to 3 Ru": 2, "C to 1 Ru": 1}}, "search": "The learned potential PET-MAD began 32 scans, tried tops in 64 further arrangements of the spectators, and refined the lowest. A further search put DFT's top on the clean face among the spectators. DFT tried only the lowest few paths, and a lower one may exist. Moves between sites, of the spectators too, are taken to be faster than the step.", "known_errors": ["Against 15 barriers of small molecules on Ru, Rh, Ir and NiAl, derived from measurements (three are those of functionals that match molecular beams, one of them RPBE), the mean absolute error was 0.41 eV (46% of the mean size) in rev-vdW-DF2, 0.50 (55%) in r²SCAN+rVV10, 0.35 (39%) in optB88-vdW and 0.16 (18%) in RPBE. On average rev-vdW-DF2 put the 7 from the gas 0.56 eV (77%) too low, the 5 splittings on the surface 0.29 eV (31%) too low and the 3 recombinations 0.28 eV (22%) too high. In rev-vdW-DF2, 29 differences between them of over 0.2 eV (0.87 on average) were 58% off, and 86% had the right sign. So rev-vdW-DF2 missed our pass mark (0.2 eV and 25%, with differences under 50% off and 85% right in sign). RPBE met it. Trends between faces are barely tested. No measured case had a halogen, a precursor or a large ligand, or was on Mo or a silicide.", "In all 26 whole reactions that were checked against tabulated enthalpies (of metal halides, carbonyls and RuO₄), all four methods put the way from the gaseous precursor to the film too far uphill, by a mean 1.6 to 1.9 eV a molecule (47% to 57% of the mean size). Their spread doesn't show this error, and how it's shared among the steps is unknown.", "That check is of clean faces. Among spectators only two values were checked, water's binding among O on Ru and CO's barrier to burning among O on Rh (with 0.44 of a layer, against the measured 0.5), and the mean absolute error was 0.18 eV (20% of the mean size) in rev-vdW-DF2, 0.33 (37%) in r²SCAN+rVV10, 0.18 (21%) in optB88-vdW and 0.27 (30%) in RPBE. These are too few for a pass.", "A lower arrangement may exist. A fragment that is no step's reactant has seldom had such a start.", "Of 161 random states and tops on covered faces, a search twice as long from another seed found one lower by over 0.1 eV for 29 (18%), by 1.12 eV at most, and only a higher one for 25. It found one for 1 of the 2 that had none.", "In 14 random cases with no spin in the narrower cells, VASP's r²SCAN+rVV10 gave the saddles' heights over their two ends within 0.008 eV of this program's on average (1.0% of their mean size), and 0.04 eV at worst."], "outcome": "The top is a saddle that was converged on DFT's forces, with a negative curvature along its mode. DFT relaxations from its two sides gave the structures before and after it. Those could stop at 0.05 eV/Å, so either may be a shelf and no true minimum.", "top_above_the_reactants_eV": {"covered": {"rev-vdW-DF2": 0.19, "r²SCAN+rVV10": 0.2, "optB88-vdW": 0.27, "RPBE": 0.79, "range": "0.60 eV, 166% of their mean size (0.08 eV without RPBE)"}, "clean": {"rev-vdW-DF2": 0.64, "r²SCAN+rVV10": 0.67, "optB88-vdW": 0.75, "RPBE": 0.97}}, "top_above_the_free_molecule_eV": {"covered": {"rev-vdW-DF2": -3.0, "r²SCAN+rVV10": -3.66, "optB88-vdW": -3.06, "RPBE": 2.74, "range": "6.40 eV, 205% of their mean size (0.66 eV without RPBE)", "signs": "differ, but only by RPBE's"}, "clean": {"rev-vdW-DF2": -4.96, "r²SCAN+rVV10": -5.76, "optB88-vdW": -4.88, "RPBE": -0.48}}, "rise_of_the_top_from_the_clean_face_eV": {"rev-vdW-DF2": 1.96, "r²SCAN+rVV10": 2.1, "optB88-vdW": 1.81, "RPBE": 3.22, "range": "1.41 eV, 62% of their mean size (0.29 eV without RPBE)", "signs": "agree"}, "rates": {"about": "By transition-state theory, at kT/h over the highest in free energy of the top and the two sides, with no tunnelling, diffusion or count of equivalent paths. Where two fragments meet, a constant is per site, and is to be multiplied by both coverages. The adsorbate's atoms vibrate harmonically on a rigid slab, with imaginary modes and those under 50 cm⁻¹ raised to that, which understates the entropy of what is loosely bound. They leave out the layer's own vibrations and the entropy of its arrangements. The products apart have no energy here, so no rise to them is counted.", "°C": [200, 300, 400], "forward": {"rev-vdW-DF2_zero_point_change_to_the_top_eV": -0.06, "rev-vdW-DF2_prefactor_over_the_top_at_300_°C_per_s": "7.3e+11", "log10_rate_constant_per_s": {"rev-vdW-DF2": [10.5, 10.7, 10.9], "r²SCAN+rVV10": [10.4, 10.6, 10.8], "optB88-vdW": [9.6, 10.0, 10.3], "RPBE": [4.1, 5.5, 6.4], "range": [6.4, 5.2, 4.5], "range_without_RPBE": [0.9, 0.7, 0.6]}}, "from_the_gas": {"about": "Of an ideal gas that is trapped at every collision, and then either leaves or takes this step, on 15 sites a nm². It assumes a free way to where the path begins, which may be a ready hole in the layer, so the real chance may be orders of magnitude lower.", "collisions_per_site_and_s_at_10_Pa": [4000.0, 3700.0, 3400.0], "log10_chance_per_collision_if_the_way_in_is_free": {"rev-vdW-DF2": [0.0, 0.0, 0.0], "r²SCAN+rVV10": [0.0, 0.0, 0.0], "optB88-vdW": [0.0, 0.0, 0.0], "RPBE": [-40.0, -35.0, -31.4], "range": [40.0, 35.0, 31.4], "range_without_RPBE": [0.0, 0.0, 0.0]}}}, "in_rev-vdW-DF2": {"apart": {"Ru(acac)3*": "Ru to 3 Ru; O to 1 Ru (×4); C to 1 Ru (×4)"}, "along_the_path": {"before": {"eV_against_the_top_on_the_structures_mesh": -0.18, "parting_Ru1–O43_Å": 2.24, "bonded": "Ru to 3 Ru; O to 1 Ru (×5); C to 1 Ru (×5)"}, "top": {"eV_against_the_top_on_the_structures_mesh": 0.0, "parting_Ru1–O43_Å": 2.79, "bonded": "Ru to 3 Ru; O to 1 Ru (×5); C to 1 Ru (×5)"}, "after": {"eV_against_the_top_on_the_structures_mesh": -0.11, "parting_Ru1–O43_Å": 3.19, "bonded": "Ru to 4 Ru; O to 1 Ru (×5); C to 1 Ru (×5)"}}, "at_the_top": {"bonds_to_the_slab_Å": {"Ru1–Ru(s)": [2.76, 2.77, 2.87], "O15–Ru(s)": [2.19], "C20–Ru(s)": [2.21], "O21–Ru(s)": [2.11], "C22–Ru(s)": [2.22], "C24–Ru(s)": [2.27], "O29–Ru(s)": [2.11], "O35–Ru(s)": [2.15], "C36–Ru(s)": [2.22], "C38–Ru(s)": [2.26], "O43–Ru(s)": [2.02]}, "own_bonds_Å": {"C2–C6": 1.51, "Ru1–O7": 2.05, "C6–O7": 1.28, "C6–C8": 1.4, "C8–C10": 1.39, "C10–C11": 1.49, "Ru1–O15": 2.08, "C10–O15": 1.31, "C16–C20": 1.52, "Ru1–O21": 2.06, "C20–O21": 1.41, "C20–C22": 1.47, "C22–C24": 1.44, "C24–C25": 1.51, "Ru1–O29": 2.12, "C24–O29": 1.39, "C30–C34": 1.5, "C34–O35": 1.28, "C34–C36": 1.43, "C36–C38": 1.46, "C38–C39": 1.51, "C38–O43": 1.35}, "bader_charge_e": -1.67, "bader_charges_e": {"Ru1": 0.98, "C2": 0.02, "C6": 0.76, "O7": -1.07, "C8": -0.04, "C10": 0.66, "C11": 0.01, "O15": -1.09, "C16": 0.03, "C20": 0.36, "O21": -0.97, "C22": -0.14, "C24": 0.41, "C25": 0.04, "O29": -1.01, "C30": -0.01, "C34": 0.8, "O35": -1.11, "C36": -0.14, "C38": 0.5, "C39": 0.03, "O43": -1.03}, "work_function_eV": {"the_layer_alone": 4.22, "with_it": 3.46}, "wavenumbers_cm-1": "97i 55 61 77 85 97 100 104 108 114 125 131 154 164 177 181 188 193 200 206 218 225 227 238 247 250 258 265 271 281 286 288 309 328 360 387 390 408 414 428 434 444 478 503 520 532 538 546 559 592 618 631 647 673 771 773 797 808 844 868 899 919 922 940 976 984 985 992 995 1001 1003 1003 1004 1009 1019 1039 1120 1127 1184 1185 1189 1229 1243 1263 1316 1335 1337 1344 1345 1346 1361 1374 1387 1392 1398 1411 1414 1416 1417 1420 1422 1424 1427 1434 1440 1445 1501 1530 2815 2864 2906 2910 2916 2946 2968 2980 2996 2998 3000 3005 3021 3031 3032 3034 3045 3052 3070 3076 3106", "to_the_nearest_spectators_Å": ["H41–H(l) 1.83", "H42–H(l) 2.05", "H14–H(l) 2.11"], "structure_Å": "Ru1 0.00 0.00 0.97; C2 -0.28 -0.37 5.29; H3 -0.37 0.36 6.10; H4 0.59 -1.01 5.48; H5 -1.17 -1.02 5.28; C6 -0.12 0.30 3.95; O7 -0.08 -0.50 2.95; C8 -0.04 1.69 3.85; H9 -0.13 2.25 4.78; C10 0.19 2.45 2.71; C11 0.33 3.93 2.87; H12 1.39 4.22 2.92; H13 -0.18 4.29 3.77; H14 -0.11 4.42 1.98; O15 0.32 1.99 1.49; C16 -3.58 0.51 2.83; H17 -3.78 1.56 2.59; H18 -4.50 0.05 3.21; H19 -2.82 0.48 3.63; C20 -3.07 -0.24 1.61; O21 -2.01 0.44 0.98; C22 -2.86 -1.68 1.80; H23 -3.54 -2.11 2.54; C24 -1.67 -2.48 1.61; C25 -1.40 -3.53 2.66; H26 -2.33 -4.00 3.02; H27 -0.72 -4.30 2.29; H28 -0.90 -3.03 3.52; O29 -0.48 -2.06 1.03; C30 7.00 -0.66 2.50; H31 7.18 0.22 3.13; H32 7.83 -0.70 1.76; H33 7.00 -1.57 3.11; C34 5.72 -0.46 1.73; O35 5.66 0.61 1.03; C36 4.69 -1.45 1.83; H37 4.99 -2.33 2.39; C38 3.25 -1.25 1.80; C39 2.43 -2.18 2.67; H40 2.36 -1.73 3.67; H41 2.89 -3.16 2.76; H42 1.42 -2.28 2.28; O43 2.70 -0.01 1.68; Ru(s) 0.67 -0.67 -1.64; Ru(s) -1.95 -0.44 -0.94; Ru(s) 2.55 0.30 -0.30; Ru(s) 1.42 2.80 -0.21; Ru(s) -4.44 -0.38 -0.12; Ru(s) -3.12 -2.78 -0.11; Ru(s) -0.65 -2.87 -0.92; Ru(s) 5.17 0.27 -1.03; Ru(s) 3.98 -1.94 -0.22; H(l) 4.11 -4.37 2.11; H(l) 1.31 -4.11 1.36; H(l) 1.21 6.05 1.70"}}, "notes": ["In RPBE the reactant lies above the free molecule at this structure, so barriers and rates from that state mean little there."], "doubts": ["The barrier to getting through the layer from the gas has no estimate here, and may be what limits this step."], "run_times": ["a search for a fragment's layers with the learned potential PET-MAD (200 atoms): 6,377 s on 16 vCPUs (Intel Xeon).", "anneals by molecular dynamics, and relaxations with a learned potential, and not DFT (128 atoms): 103 s on one shared H100.", "relaxations with a learned potential, and not DFT (128 atoms): 2 s on one shared H100.", "rev-vdW-DF2 relaxation of a slab in our DFT code, 4 runs (128 atoms): 196 to 551 s each on 16 vCPUs (AMD EPYC, Intel Xeon).", "rev-vdW-DF2 single point on a slab in our DFT code, with a search for lower electronic states, 4 runs (128 to 171 atoms): 173 to 1,949 s each on 16 vCPUs (Intel Xeon).", "a search for a fragment's poses with the learned potential PET-MAD (143 atoms): 3,993 s on 16 vCPUs (Intel Xeon).", "a search for a step's saddles with the learned potential PET-MAD, 3 runs (143 to 171 atoms): 1,708 to 4,340 s each on 16 vCPUs (AMD EPYC, Intel Xeon).", "a search for a fragment's poses among spectators with the learned potential PET-MAD (171 atoms): 3,188 s on 16 vCPUs (AMD EPYC).", "rev-vdW-DF2 search for a saddle and its ends in our DFT code, with the learned potential PET-MAD choosing the steps, 3 runs (171 atoms): 1,209 to 2,210 s each on 16 vCPUs (AMD EPYC, Intel Xeon).", "r²SCAN+rVV10 single point on a slab in our DFT code, with a search for lower electronic states, 2 runs (128 to 171 atoms): 864 to 937 s each on 16 vCPUs (Intel Xeon).", "optB88-vdW single point on a slab in our DFT code, with a search for lower electronic states, 2 runs (128 to 171 atoms): 103 to 288 s each on 16 vCPUs (AMD EPYC, Intel Xeon).", "RPBE single point on a slab in our DFT code, with a search for lower electronic states, 2 runs (128 to 171 atoms): 168 to 307 s each on 16 vCPUs (Intel Xeon).", "rev-vdW-DF2 force constants of an adsorbate by finite differences in our DFT code, 8 runs (171 atoms): 1,249 to 2,994 s each on 16 vCPUs (AMD EPYC, Intel Xeon)."]}